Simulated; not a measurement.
{"formula": "SrCa2AsCl3", "space_group": "P4/mmm", "property": "band gap", "method": {"name": "HSE06, without phonons or spin–orbit coupling, but for the values that name the coupling", "program": "dft", "known_error": "In our tests on 150 semiconductors to which it gave 1 to 4 eV, HSE06 missed the measured gap by 0.3 eV on average, and was up to about 1 eV too narrow in ionic ones."}, "values": {"band_gap_eV": 2.35, "gap_type": "direct", "valence_top_at": "Γ", "conduction_bottom_at": "Γ", "least_direct_gap_eV": 2.35, "band_gap_with_spin_orbit_eV": 2.33}, "structure": {"cell": {"a": 5.788, "c": 5.952}, "sites": [["Sr", "1a", 0, 0, 0], ["Ca", "2e", 0, 0.5, 0.5], ["As", "1b", 0, 0, 0.5], ["Cl", "1d", 0.5, 0.5, 0.5], ["Cl", "2f", 0, 0.5, 0]], "relaxed_in": "r²SCAN+rVV10", "starting_structure": "a calculated one from the Open Quantum Materials Database"}, "ground_state": {"method": "r²SCAN+rVV10", "program": "dft", "energy_above_hull_meV_per_atom": 41, "band_gap_eV": 1.79, "magnetic_order": "none"}, "notes_on_the_results": {"notes": ["The gap with spin–orbit coupling is HSE06's, less the 0.02 eV that the coupling takes from the gap in r²SCAN on this structure."]}, "run_times": {"this_property": ["HSE06 single point with band energies (7 atoms, 54 k-points, bands at 2 k-points): 19 s on 16 vCPUs (Intel Xeon).", "r²SCAN single point, 2 runs (7 atoms): 10 s (200 k-points) and 11 s (48 k-points) on 4 vCPUs (Intel Xeon).", "r²SCAN single point with band energies, 2 runs (7 atoms, 48 k-points): 11 s (bands at 3 k-points) and 21 s (bands at 54 k-points) on 4 vCPUs (Intel Xeon).", "r²SCAN+SOC single point with band energies (7 atoms, 48 k-points, with a search for the band edges over many further k-points): 33 s on 16 vCPUs (Intel Xeon).", "Together these used 17 vCPU-minutes.", "Of these, the runs added for a study of the band edges with spin–orbit coupling (methods run: r²SCAN, r²SCAN+SOC) used 12 vCPU-minutes.", "A calculation may also rest on runs that weren't added for it."]}}